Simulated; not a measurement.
{"series": "Core levels after adsorption of SiH3(NiPr2) on hydroxylated HfO₂", "what_changes": "its form and face", "about": "These values are gathered from the members' own records, and the series may have further members that aren't given here. A pair of members is compared in the methods that have both. The methods disagree on it if two put it in opposite orders, each by more than any stated margin, and it's otherwise too close to tell if one is within that margin. Signs are counted likewise. A percentage is null where the mean size is within the margin. Agreement between methods doesn't show that they're right.", "quantities": [{"quantity": "Si 2p3/2 binding energy from the clean face's vacuum level, in eV", "methods_and_checks": ["Plane-wave PAW DFT in VASP 6.6.1, as the difference of total energies with and without a core hole, corrected on a surface for the hole's periodic images. Each functional takes the same structure, which r²SCAN+rVV10 in our DFT code relaxed, mostly from a learned potential's proposal. Each element's binding energies are tied to one measured line, so the functionals' agreement on their size shows little, and it's their changes between members that test them. The runs have a frozen core, and on our test molecules r²SCAN's 2p shifts of Al, Si, P and S were on average 6 to 7% larger than all-electron PySCF's, by up to 0.6 eV, and some metals' were off by as large a share or more. A small shift whose initial- and final-state parts nearly cancel can be off by a larger one. A member with unlike atoms of an element gives the sort that its note names. Unless the quantity names an element, that atom can be of another element from one member to the next, as the one that binds comes first. Outside metals each face has its own zero, its vacuum level, so a change of binding energy between faces includes that of their potentials, and spectra wouldn't show it as it stands. Members can differ in their site and coverage, and their own records have the known errors."], "members": [{"member": "hydroxylated monoclinic HfO₂(-111), with 2.3 terminal OH and 2.3 bridging OH per nm²", "note": "2p3/2 of Si in SiH3(NiPr2), bonded to 3 H and N, and to O of the surface; its sort is unchecked against measurements", "r²SCAN": 105.89, "HSE06": 105.98, "PBEsol": 105.78}, {"member": "amorphous HfO₂ with 6.7 OH per nm²", "note": "2p3/2 of Si in SiH3(NiPr2), bonded to 3 H and N; its sort is unchecked against measurements", "r²SCAN": 105.65, "HSE06": 105.72, "PBEsol": 105.51}], "agreement": {"margin": 0.1, "all methods": {"on_each_member's_sign": {"agree": 2, "disagree": 0}, "on_each_pair's_order": {"agree": 1, "disagree": 0}}, "HSE06 against r²SCAN": {"on_each_member's_sign": {"agree": 2, "disagree": 0}, "on_each_pair's_order": {"agree": 1, "disagree": 0}, "mean_difference": 0.08, "mean_absolute_difference_as_percent_of_the_mean_size": 0.1, "mean_absolute_difference_in_changes_between_members_as_percent_of_their_mean_size": 8.3}, "PBEsol against r²SCAN": {"on_each_member's_sign": {"agree": 2, "disagree": 0}, "on_each_pair's_order": {"agree": 1, "disagree": 0}, "mean_difference": -0.125, "mean_absolute_difference_as_percent_of_the_mean_size": 0.1, "mean_absolute_difference_in_changes_between_members_as_percent_of_their_mean_size": 12.5}}}, {"quantity": "shift from free SiH3(NiPr2)'s Si bonded to 3 H and N, in eV", "methods_and_checks": ["Plane-wave PAW DFT in VASP 6.6.1, as the difference of total energies with and without a core hole, corrected on a surface for the hole's periodic images. Each functional takes the same structure, which r²SCAN+rVV10 in our DFT code relaxed, mostly from a learned potential's proposal. Each element's binding energies are tied to one measured line, so the functionals' agreement on their size shows little, and it's their changes between members that test them. The runs have a frozen core, and on our test molecules r²SCAN's 2p shifts of Al, Si, P and S were on average 6 to 7% larger than all-electron PySCF's, by up to 0.6 eV, and some metals' were off by as large a share or more. A small shift whose initial- and final-state parts nearly cancel can be off by a larger one. A member with unlike atoms of an element gives the sort that its note names. Unless the quantity names an element, that atom can be of another element from one member to the next, as the one that binds comes first. Outside metals each face has its own zero, its vacuum level, so a change of binding energy between faces includes that of their potentials, and spectra wouldn't show it as it stands. Members can differ in their site and coverage, and their own records have the known errors."], "members": [{"member": "hydroxylated monoclinic HfO₂(-111), with 2.3 terminal OH and 2.3 bridging OH per nm²", "note": "2p3/2 of Si in SiH3(NiPr2), bonded to 3 H and N, and to O of the surface; counted from free SiH3(NiPr2)'s Si bonded to 3 H and N; its sort is unchecked against measurements", "r²SCAN": -0.52, "HSE06": -0.46, "PBEsol": -0.61}, {"member": "amorphous HfO₂ with 6.7 OH per nm²", "note": "2p3/2 of Si in SiH3(NiPr2), bonded to 3 H and N; counted from free SiH3(NiPr2)'s Si bonded to 3 H and N; its sort is unchecked against measurements", "r²SCAN": -0.76, "HSE06": -0.72, "PBEsol": -0.87}], "agreement": {"margin": 0.1, "all methods": {"on_each_member's_sign": {"agree": 2, "disagree": 0}, "on_each_pair's_order": {"agree": 1, "disagree": 0}}, "HSE06 against r²SCAN": {"on_each_member's_sign": {"agree": 2, "disagree": 0}, "on_each_pair's_order": {"agree": 1, "disagree": 0}, "mean_difference": 0.05, "mean_absolute_difference_as_percent_of_the_mean_size": 7.8, "mean_absolute_difference_in_changes_between_members_as_percent_of_their_mean_size": 8.3}, "PBEsol against r²SCAN": {"on_each_member's_sign": {"agree": 2, "disagree": 0}, "on_each_pair's_order": {"agree": 1, "disagree": 0}, "mean_difference": -0.1, "mean_absolute_difference_as_percent_of_the_mean_size": 15.6, "mean_absolute_difference_in_changes_between_members_as_percent_of_their_mean_size": 8.3}}}, {"quantity": "N 1s binding energy from the clean face's vacuum level, in eV", "methods_and_checks": ["Plane-wave PAW DFT in VASP 6.6.1, as the difference of total energies with and without a core hole, corrected on a surface for the hole's periodic images. Each functional takes the same structure, which r²SCAN+rVV10 in our DFT code relaxed, mostly from a learned potential's proposal. Each element's binding energies are tied to one measured line, so the functionals' agreement on their size shows little, and it's their changes between members that test them. The runs have a frozen core, and on our test molecules r²SCAN's 2p shifts of Al, Si, P and S were on average 6 to 7% larger than all-electron PySCF's, by up to 0.6 eV, and some metals' were off by as large a share or more. A small shift whose initial- and final-state parts nearly cancel can be off by a larger one. A member with unlike atoms of an element gives the sort that its note names. Unless the quantity names an element, that atom can be of another element from one member to the next, as the one that binds comes first. Outside metals each face has its own zero, its vacuum level, so a change of binding energy between faces includes that of their potentials, and spectra wouldn't show it as it stands. Members can differ in their site and coverage, and their own records have the known errors."], "members": [{"member": "hydroxylated monoclinic HfO₂(-111), with 2.3 terminal OH and 2.3 bridging OH per nm²", "note": "1s of N in SiH3(NiPr2), bonded to 2 C and Si; its sort is unchecked against measurements", "r²SCAN": 402.96, "HSE06": 403.04, "PBEsol": 403.14}, {"member": "amorphous HfO₂ with 6.7 OH per nm²", "note": "1s of N in SiH3(NiPr2), bonded to 2 C and Si; its sort is unchecked against measurements", "r²SCAN": 402.97, "HSE06": 403.04, "PBEsol": 403.06}], "agreement": {"margin": 0.1, "all methods": {"on_each_member's_sign": {"agree": 2, "disagree": 0}, "on_each_pair's_order": {"agree": 0, "disagree": 0, "too_close_to_tell": 1}}, "HSE06 against r²SCAN": {"on_each_member's_sign": {"agree": 2, "disagree": 0}, "on_each_pair's_order": {"agree": 0, "disagree": 0, "too_close_to_tell": 1}, "mean_difference": 0.075, "mean_absolute_difference_as_percent_of_the_mean_size": 0.0, "mean_absolute_difference_in_changes_between_members_as_percent_of_their_mean_size": null}, "PBEsol against r²SCAN": {"on_each_member's_sign": {"agree": 2, "disagree": 0}, "on_each_pair's_order": {"agree": 0, "disagree": 0, "too_close_to_tell": 1}, "mean_difference": 0.135, "mean_absolute_difference_as_percent_of_the_mean_size": 0.0, "mean_absolute_difference_in_changes_between_members_as_percent_of_their_mean_size": null}}}, {"quantity": "shift from free SiH3(NiPr2)'s N bonded to 2 C and Si, in eV", "methods_and_checks": ["Plane-wave PAW DFT in VASP 6.6.1, as the difference of total energies with and without a core hole, corrected on a surface for the hole's periodic images. Each functional takes the same structure, which r²SCAN+rVV10 in our DFT code relaxed, mostly from a learned potential's proposal. Each element's binding energies are tied to one measured line, so the functionals' agreement on their size shows little, and it's their changes between members that test them. The runs have a frozen core, and on our test molecules r²SCAN's 2p shifts of Al, Si, P and S were on average 6 to 7% larger than all-electron PySCF's, by up to 0.6 eV, and some metals' were off by as large a share or more. A small shift whose initial- and final-state parts nearly cancel can be off by a larger one. A member with unlike atoms of an element gives the sort that its note names. Unless the quantity names an element, that atom can be of another element from one member to the next, as the one that binds comes first. Outside metals each face has its own zero, its vacuum level, so a change of binding energy between faces includes that of their potentials, and spectra wouldn't show it as it stands. Members can differ in their site and coverage, and their own records have the known errors."], "members": [{"member": "hydroxylated monoclinic HfO₂(-111), with 2.3 terminal OH and 2.3 bridging OH per nm²", "note": "1s of N in SiH3(NiPr2), bonded to 2 C and Si; counted from free SiH3(NiPr2)'s N bonded to 2 C and Si; its sort is unchecked against measurements", "r²SCAN": -0.67, "HSE06": -0.62, "PBEsol": -0.67}, {"member": "amorphous HfO₂ with 6.7 OH per nm²", "note": "1s of N in SiH3(NiPr2), bonded to 2 C and Si; counted from free SiH3(NiPr2)'s N bonded to 2 C and Si; its sort is unchecked against measurements", "r²SCAN": -0.66, "HSE06": -0.63, "PBEsol": -0.75}], "agreement": {"margin": 0.1, "all methods": {"on_each_member's_sign": {"agree": 2, "disagree": 0}, "on_each_pair's_order": {"agree": 0, "disagree": 0, "too_close_to_tell": 1}}, "HSE06 against r²SCAN": {"on_each_member's_sign": {"agree": 2, "disagree": 0}, "on_each_pair's_order": {"agree": 0, "disagree": 0, "too_close_to_tell": 1}, "mean_difference": 0.04, "mean_absolute_difference_as_percent_of_the_mean_size": 6.0, "mean_absolute_difference_in_changes_between_members_as_percent_of_their_mean_size": null}, "PBEsol against r²SCAN": {"on_each_member's_sign": {"agree": 2, "disagree": 0}, "on_each_pair's_order": {"agree": 0, "disagree": 0, "too_close_to_tell": 1}, "mean_difference": -0.045, "mean_absolute_difference_as_percent_of_the_mean_size": 6.8, "mean_absolute_difference_in_changes_between_members_as_percent_of_their_mean_size": null}}}, {"quantity": "C 1s binding energy from the clean face's vacuum level, in eV", "methods_and_checks": ["Plane-wave PAW DFT in VASP 6.6.1, as the difference of total energies with and without a core hole, corrected on a surface for the hole's periodic images. Each functional takes the same structure, which r²SCAN+rVV10 in our DFT code relaxed, mostly from a learned potential's proposal. Each element's binding energies are tied to one measured line, so the functionals' agreement on their size shows little, and it's their changes between members that test them. The runs have a frozen core, and on our test molecules r²SCAN's 2p shifts of Al, Si, P and S were on average 6 to 7% larger than all-electron PySCF's, by up to 0.6 eV, and some metals' were off by as large a share or more. A small shift whose initial- and final-state parts nearly cancel can be off by a larger one. A member with unlike atoms of an element gives the sort that its note names. Unless the quantity names an element, that atom can be of another element from one member to the next, as the one that binds comes first. Outside metals each face has its own zero, its vacuum level, so a change of binding energy between faces includes that of their potentials, and spectra wouldn't show it as it stands. Members can differ in their site and coverage, and their own records have the known errors."], "members": [{"member": "hydroxylated monoclinic HfO₂(-111), with 2.3 terminal OH and 2.3 bridging OH per nm²", "note": "1s of C in SiH3(NiPr2), bonded to H, N and 2 C; its sort is unchecked against measurements", "r²SCAN": 290.54, "HSE06": 290.62, "PBEsol": 290.59}, {"member": "amorphous HfO₂ with 6.7 OH per nm²", "note": "1s of C in SiH3(NiPr2), bonded to H, N and 2 C; its sort is unchecked against measurements", "r²SCAN": 290.55, "HSE06": 290.61, "PBEsol": 290.53}], "agreement": {"margin": 0.1, "all methods": {"on_each_member's_sign": {"agree": 2, "disagree": 0}, "on_each_pair's_order": {"agree": 0, "disagree": 0, "too_close_to_tell": 1}}, "HSE06 against r²SCAN": {"on_each_member's_sign": {"agree": 2, "disagree": 0}, "on_each_pair's_order": {"agree": 0, "disagree": 0, "too_close_to_tell": 1}, "mean_difference": 0.07, "mean_absolute_difference_as_percent_of_the_mean_size": 0.0, "mean_absolute_difference_in_changes_between_members_as_percent_of_their_mean_size": null}, "PBEsol against r²SCAN": {"on_each_member's_sign": {"agree": 2, "disagree": 0}, "on_each_pair's_order": {"agree": 0, "disagree": 0, "too_close_to_tell": 1}, "mean_difference": 0.015, "mean_absolute_difference_as_percent_of_the_mean_size": 0.0, "mean_absolute_difference_in_changes_between_members_as_percent_of_their_mean_size": null}}}, {"quantity": "shift from free SiH3(NiPr2)'s C bonded to H, N and 2 C, in eV", "methods_and_checks": ["Plane-wave PAW DFT in VASP 6.6.1, as the difference of total energies with and without a core hole, corrected on a surface for the hole's periodic images. Each functional takes the same structure, which r²SCAN+rVV10 in our DFT code relaxed, mostly from a learned potential's proposal. Each element's binding energies are tied to one measured line, so the functionals' agreement on their size shows little, and it's their changes between members that test them. The runs have a frozen core, and on our test molecules r²SCAN's 2p shifts of Al, Si, P and S were on average 6 to 7% larger than all-electron PySCF's, by up to 0.6 eV, and some metals' were off by as large a share or more. A small shift whose initial- and final-state parts nearly cancel can be off by a larger one. A member with unlike atoms of an element gives the sort that its note names. Unless the quantity names an element, that atom can be of another element from one member to the next, as the one that binds comes first. Outside metals each face has its own zero, its vacuum level, so a change of binding energy between faces includes that of their potentials, and spectra wouldn't show it as it stands. Members can differ in their site and coverage, and their own records have the known errors."], "members": [{"member": "hydroxylated monoclinic HfO₂(-111), with 2.3 terminal OH and 2.3 bridging OH per nm²", "note": "1s of C in SiH3(NiPr2), bonded to H, N and 2 C; counted from free SiH3(NiPr2)'s C bonded to H, N and 2 C; its sort is unchecked against measurements", "r²SCAN": -0.82, "HSE06": -0.79, "PBEsol": -0.84}, {"member": "amorphous HfO₂ with 6.7 OH per nm²", "note": "1s of C in SiH3(NiPr2), bonded to H, N and 2 C; counted from free SiH3(NiPr2)'s C bonded to H, N and 2 C; its sort is unchecked against measurements", "r²SCAN": -0.81, "HSE06": -0.79, "PBEsol": -0.9}], "agreement": {"margin": 0.1, "all methods": {"on_each_member's_sign": {"agree": 2, "disagree": 0}, "on_each_pair's_order": {"agree": 0, "disagree": 0, "too_close_to_tell": 1}}, "HSE06 against r²SCAN": {"on_each_member's_sign": {"agree": 2, "disagree": 0}, "on_each_pair's_order": {"agree": 0, "disagree": 0, "too_close_to_tell": 1}, "mean_difference": 0.025, "mean_absolute_difference_as_percent_of_the_mean_size": 3.1, "mean_absolute_difference_in_changes_between_members_as_percent_of_their_mean_size": null}, "PBEsol against r²SCAN": {"on_each_member's_sign": {"agree": 2, "disagree": 0}, "on_each_pair's_order": {"agree": 0, "disagree": 0, "too_close_to_tell": 1}, "mean_difference": -0.055, "mean_absolute_difference_as_percent_of_the_mean_size": 6.7, "mean_absolute_difference_in_changes_between_members_as_percent_of_their_mean_size": null}}}, {"quantity": "shift from free SiH3(NiPr2)'s C bonded to 3 H and C, in eV", "methods_and_checks": ["Plane-wave PAW DFT in VASP 6.6.1, as the difference of total energies with and without a core hole, corrected on a surface for the hole's periodic images. Each functional takes the same structure, which r²SCAN+rVV10 in our DFT code relaxed, mostly from a learned potential's proposal. Each element's binding energies are tied to one measured line, so the functionals' agreement on their size shows little, and it's their changes between members that test them. The runs have a frozen core, and on our test molecules r²SCAN's 2p shifts of Al, Si, P and S were on average 6 to 7% larger than all-electron PySCF's, by up to 0.6 eV, and some metals' were off by as large a share or more. A small shift whose initial- and final-state parts nearly cancel can be off by a larger one. A member with unlike atoms of an element gives the sort that its note names. Unless the quantity names an element, that atom can be of another element from one member to the next, as the one that binds comes first. Outside metals each face has its own zero, its vacuum level, so a change of binding energy between faces includes that of their potentials, and spectra wouldn't show it as it stands. Members can differ in their site and coverage, and their own records have the known errors."], "members": [{"member": "hydroxylated monoclinic HfO₂(-111), with 2.3 terminal OH and 2.3 bridging OH per nm²", "note": "1s of C in SiH3(NiPr2), bonded to 3 H and C; counted from free SiH3(NiPr2)'s C bonded to 3 H and C; its sort is unchecked against measurements", "r²SCAN": -0.77, "HSE06": -0.75, "PBEsol": -0.79}, {"member": "amorphous HfO₂ with 6.7 OH per nm²", "note": "1s of C in SiH3(NiPr2), bonded to 3 H and C; counted from free SiH3(NiPr2)'s C bonded to 3 H and C (the one at 290.21 eV in r²SCAN, 1.53 Å from its heavy neighbour); its sort is unchecked against measurements. Of its like atoms that share a line, only the one with the hole gives the shift. They differ in the gas, so a step to another member can include a change of atom.", "r²SCAN": -0.39, "HSE06": -0.37, "PBEsol": -0.46}], "agreement": {"margin": 0.1, "all methods": {"on_each_member's_sign": {"agree": 2, "disagree": 0}, "on_each_pair's_order": {"agree": 1, "disagree": 0}}, "HSE06 against r²SCAN": {"on_each_member's_sign": {"agree": 2, "disagree": 0}, "on_each_pair's_order": {"agree": 1, "disagree": 0}, "mean_difference": 0.02, "mean_absolute_difference_as_percent_of_the_mean_size": 3.4, "mean_absolute_difference_in_changes_between_members_as_percent_of_their_mean_size": 0.0}, "PBEsol against r²SCAN": {"on_each_member's_sign": {"agree": 2, "disagree": 0}, "on_each_pair's_order": {"agree": 1, "disagree": 0}, "mean_difference": -0.045, "mean_absolute_difference_as_percent_of_the_mean_size": 7.8, "mean_absolute_difference_in_changes_between_members_as_percent_of_their_mean_size": 13.2}}}, {"quantity": "shift from the substrate's own line, of a surface atom that the species has changed, in eV", "methods_and_checks": ["Plane-wave PAW DFT in VASP 6.6.1, as the difference of total energies with and without a core hole, corrected on a surface for the hole's periodic images. Each functional takes the same structure, which r²SCAN+rVV10 in our DFT code relaxed, mostly from a learned potential's proposal. Each element's binding energies are tied to one measured line, so the functionals' agreement on their size shows little, and it's their changes between members that test them. The runs have a frozen core, and on our test molecules r²SCAN's 2p shifts of Al, Si, P and S were on average 6 to 7% larger than all-electron PySCF's, by up to 0.6 eV, and some metals' were off by as large a share or more. A small shift whose initial- and final-state parts nearly cancel can be off by a larger one. A member with unlike atoms of an element gives the sort that its note names. Unless the quantity names an element, that atom can be of another element from one member to the next, as the one that binds comes first. Outside metals each face has its own zero, its vacuum level, so a change of binding energy between faces includes that of their potentials, and spectra wouldn't show it as it stands. Members can differ in their site and coverage, and their own records have the known errors."], "members": [{"member": "hydroxylated monoclinic HfO₂(-111), with 2.3 terminal OH and 2.3 bridging OH per nm²", "note": "1s of surface O bonded to 3 Hf, and to Si of the species; its sort is unchecked against measurements", "r²SCAN": 0.76, "HSE06": 0.76, "PBEsol": 0.69}, {"member": "amorphous HfO₂ with 6.7 OH per nm²", "note": "4f7/2 of surface Hf bonded to 6 O and H; its sort is unchecked against measurements", "r²SCAN": 0.2, "HSE06": 0.23, "PBEsol": 0.17}], "agreement": {"margin": 0.1, "all methods": {"on_each_member's_sign": {"agree": 2, "disagree": 0}, "on_each_pair's_order": {"agree": 1, "disagree": 0}}, "HSE06 against r²SCAN": {"on_each_member's_sign": {"agree": 2, "disagree": 0}, "on_each_pair's_order": {"agree": 1, "disagree": 0}, "mean_difference": 0.015, "mean_absolute_difference_as_percent_of_the_mean_size": 3.1, "mean_absolute_difference_in_changes_between_members_as_percent_of_their_mean_size": 5.4}, "PBEsol against r²SCAN": {"on_each_member's_sign": {"agree": 2, "disagree": 0}, "on_each_pair's_order": {"agree": 1, "disagree": 0}, "mean_difference": -0.05, "mean_absolute_difference_as_percent_of_the_mean_size": 10.4, "mean_absolute_difference_in_changes_between_members_as_percent_of_their_mean_size": 7.1}}}]}